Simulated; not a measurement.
{"formula": "Sr2PtSi2", "space_group": "C2/m", "property": "optical response and colour of a metal", "method": {"name": "r²SCAN", "program": "dft", "known_error": "In our tests on 21 metals, its reflectance near 633 nm missed the measured one by 4 percentage points in the median, but by 19 to 28 in copper, TiN and AuAl₂, and in an earlier test by 38 in VN."}, "notes": ["The spectrum is that of independent particles, without local fields or spin–orbit coupling. The free electrons' damping isn't calculated, but taken as 0.1 eV. The transitions between bands are smeared by 0.1 eV, and their lifetimes, which would smooth peaks and dips, are left out.", "A reflectance is a flat surface's at normal incidence, and the colour is that of its mirror reflection in daylight. They and ε are means over polarisations. The film is free-standing and has that mean ε, and the sunlight is AM1.5G. The sphere is far smaller than the wavelength, and a value for a range is a mean over photon energy. The dip is the lowest clear local minimum from 390 to 750 nm, and its place is only rough.", "The lowest plasmon is taken as the first energy at which ε₁ rises through zero with an ε₂ under 2, or under 5 if that zero is sharp. The strongest peak of energy loss can lie far higher. Over 8 eV ε₁ often grazes zero, so the plasmon can be many eV wide, and another zero could have counted. Its energy hasn't been tested against measurement."], "caution": "The crystal's structure or ground state is in some doubt; see the notes after the results.", "values": {"unscreened_plasma_energy_of_free_electrons_eV": 3.45, "least_unscreened_plasma_energy_over_polarisations_eV": 1.81, "polarisation_of_plasmon_and_onset": "in the direction in which the crystal conducts best", "lowest_plasmon_eV": 13.22, "interband_onset_eV": null, "reflectance_percent": {"450 nm": 37, "550 nm": 42, "633 nm": 37, "650 nm": 37}, "permittivity_at_633_nm": {"ε1": 3.3, "ε2": 8.2}, "dip_in_reflectance": {"wavelength_nm": 630, "reflectance_percent": 37}, "interband_ε2": {"0.5 eV": 50, "0.75 eV": 18, "1 eV": 12, "1.25 eV": 11, "1.5 eV": 9.7, "2 eV": 8.3, "3 eV": 7.8, "5 eV": 5.7}, "colour_CIELAB": {"L*": 70, "a*": -6, "b*": 3, "C*": 7}, "sunlight_absorbed_by_an_opaque_piece_percent": 52, "daylight_through_a_10_nm_film_percent": 39, "width_of_hyperbolic_range_eV": 0.0, "absorption_of_a_small_sphere_in_water_um2_per_um3": {"400 to 700 nm": 21, "700 to 1350 nm": 9.7}, "mean_interband_ε2_from_800_to_2500_nm": 16}, "structure": {"cell": {"a": 11.711, "b": 4.37, "c": 10.8, "beta": 118.05}, "sites": [["Sr", "4i", -0.0044, 0, 0.334], ["Sr", "4i", 0.1894, 0, 0.1054], ["Pt", "4i", 0.2895, 0, 0.6618], ["Si", "4i", 0.3021, 0, 0.4375], ["Si", "4i", 0.4987, 0, 0.1134]], "relaxed_in": "r²SCAN", "starting_structure": "a guess, made by putting other elements into a known structure and scaling its cell"}, "ground_state": {"method": "r²SCAN", "program": "dft", "energy_above_hull_meV_per_atom": 132, "magnetic_order": "none"}, "notes_on_the_results": {"notes": ["The free electrons' plasma energy is 3.45 eV (4.3 along b, 3.7 nearly perpendicular to the ab plane and 1.8 at 9° from a). The plasmon is given for light polarised in the direction in which the crystal conducts best. That polarisation's ε₁ first rises through zero at 2.00 eV, but with an ε₂ of 8.9 that is too damped to count as a plasmon. The lowest zero that is sharp, or has little loss, is the plasmon at 13.22 eV.", "Up to 8 eV, the mean ε₂ of the transitions between bands has a local peak of 12 at 2.4 eV. For light polarised in the direction in which the crystal conducts best, the ε₂ of the transitions between bands is already over 1 at 0.3 eV, the lowest energy that is looked at, so no onset is given. A clear window, in which it stays under 1 just above the plasmon, is looked for only where the plasmon lies under 5 eV.", "At 633 nm, by axis, ε is −0.28 + 8.7i along b, 1.2 + 8.7i at 58° from a and 8.9 + 7.3i at 30° from c. Depending on the polarisation, the reflectance runs from 32 to 41%, a contrast of 8 points by the unrounded values.", "The absorption of a small sphere of it in water has no strong, clear peak between 0.5 and 5 eV, but rises to 63 μm² per μm³ by 5 eV. The sphere's plasmon needs ε₁ near −3.5 and a small ε₂.", "From 3.21 eV to 7.30 eV, ε₁ is negative for one polarisation and positive for another, and that is the widest of several such stretches. But to count as hyperbolic it has to be larger in size than ε₂ in both, and no such range is 0.05 eV wide. Within that stretch it comes nearest at 4.07 eV, where ε is −1.4 + 7.1i at 13° from c and 1.8 + 8.7i at 15° from a.", "The remaining notes are on the crystal's structure and ground state.", "The crystal's relaxation moved far from the starting structure."]}, "run_times": {"this_property": ["r²SCAN single point with independent-particle optics (10 atoms, 280 k-points, 140-point k-mesh for the optics, 146 bands, k·p interpolation between the k-points): 42 s on 16 vCPUs (AMD EPYC)."]}}